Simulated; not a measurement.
{"formula": "CeAmZr2O7", "space_group": "Imma", "property": "band gap", "method": {"name": "HSE06, without phonons or spin–orbit coupling", "program": "our DFT code", "known_error": "We have no test on such magnets, and in our tests on four magnetic dioxides of actinides HSE06 missed the measured gap by 0.3 eV on average."}, "notes": ["The least direct gap is taken within one spin.", "With americium this gap may depend on the code: in our one test, of its diiodide, VASP's was 0.4 eV narrower than our DFT code's.", "HSE06 with spin–orbit coupling isn't set up here for magnets.", "Spin–orbit coupling, which is left out, splits a partly filled f shell, and may change this gap markedly.", "Coordinates of k are in the reciprocal axes of the conventional cell.", "The remaining notes are on the crystal's structure and ground state.", "One compound that might be among its lowest competing phases, Ce₅Am₁₁O₂₄ (structure by analogy, space group P1, with 40 atoms in its primitive cell), went uncalculated, so the energy above the hull may be too low.", "Nearly all the compounds of Am from which the hull is built are copies of like elements' compounds, so a missing competing phase is likelier than usual.", "A partly filled 5f shell has several states in r²SCAN, and a calculation can end in one that is up to 0.1 eV per atom above the lowest, with another gap and another ranking of the magnetic orders. In our tests against measurement, r²SCAN bound trivalent americium too weakly, by about 0.8 eV for each Am atom, and tetravalent by 0.4. So it can make americium divalent where it really isn't.", "The ground state's moments on americium are the spins alone, without the orbital moments that spin–orbit coupling brings. In trivalent americium, the usual kind, the orbital moment cancels the spin, so americium may really have no moment.", "r²SCAN puts the filled 5f levels of americium too high and the empty ones too low, so the real gap may be much wider than r²SCAN's, as it was by 1.5 to 2 eV in our tests of three dioxides.", "The ground state's two gaps alone don't show whether spin–orbit coupling has inverted the bands.", "r²SCAN+U can choose the wrong magnetic order, or give one to a crystal that really has none."], "values": {"band_gap_eV": 2.46, "gap_type": "indirect, but nearly direct", "valence_top_at": "Γ", "conduction_bottom_at": "zone-boundary point k = (0.5, 0, 0.5)", "least_direct_gap_eV": 2.49, "least_direct_gap_at": "zone-boundary point k = (0.5, 0, 0.5)", "band_gap_with_spin_orbit_eV": null, "sizes_of_the_largest_moments_within_atomic_spheres_μB": {"Am": 5.41, "Ce": 0.94}}, "structure": {"cell": {"a": 7.58, "b": 7.563, "c": 10.703}, "sites": [["Ce", "4a", 0, 0, 0], ["Am", "4c", 0.25, 0.25, 0.25], ["Zr", "4b", 0, 0, 0.5], ["Zr", "4d", 0.25, 0.25, 0.75], ["O", "4e", 0, 0.25, 0.1273], ["O", "4e", 0, 0.25, 0.4147], ["O", "4e", 0, 0.25, 0.8339], ["O", "16j", 0.2089, 0.0406, 0.6252]], "relaxed_in": "r²SCAN+U (U = 1 eV on Ce)", "starting_structure": "a guess, made by putting other elements into another crystal's structure, with its cell estimated from like compounds, by learned potentials and a fit to DFT's volumes"}, "ground_state": {"method": "r²SCAN+U", "program": "our DFT code", "energy_above_hull_meV_per_atom": 0, "band_gap_eV": 0.18, "band_gap_with_spin_orbit_eV": 0.27, "magnetic_order": "ferromagnetic"}, "notes_on_the_results": {"notes": ["Both edges belong to the majority spin."]}, "run_times": {"this_property": ["Our DFT code, HSE06 single point with band energies, 3 runs (22 atoms, 3×3×3 k-mesh, bands at 5 k-points, spin-polarised): 4.6 to 6.3 min each on 16 vCPUs, summing to 16 min.", "Our DFT code, PBEsol+U single point, 2 runs (22 atoms, 2×2×2 k-mesh, spin-polarised): 46 s to 3.2 min each on 4 vCPUs (Intel Xeon).", "Our DFT code, PBEsol+U search for the lowest filling of the orbitals (22 atoms, 2×2×2 k-mesh, spin-polarised, light settings): 86 s on 4 vCPUs (Intel Xeon).", "Together these used 4.6 vCPU-hours."]}}